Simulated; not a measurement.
{"formula": "MoNi4Rh", "space_group": "F-43m", "property": "plasma frequency and Fermi velocity", "method": {"name": "r²SCAN", "program": "The DFT code and BoltzTraP2 26.3.1", "known_error": "In our tests on 28 metals, its plasma frequencies missed the measured ones by 13% in the median and were mostly too high, most of all in the magnets Fe and FeSn, at 1.7 and 2.6 times the measured."}, "notes": ["BoltzTraP2 interpolated the bands from 104 irreducible k-points. The sums over the Fermi surface are at 300 K, without spin–orbit coupling. The plasma frequency is Drude's, unscreened. All electrons are taken to have one mean free path λ, which isn't calculated. Correlations that make electrons heavier are left out.", "These are the figures of the magnetic order that is given, and can change much with that order."], "caution": "The crystal's structure or ground state is in some doubt; see the notes after the results.", "values": {"plasma_frequency_eV": 2.99, "rms_fermi_velocity_1e5_m_per_s": 2.16, "resistivity_times_mean_free_path_1e-16_ohm_m2": 13.3, "spin_polarisation_of_current_percent": -2}, "structure": {"cell": {"a": 6.546}, "sites": [["Mo", "4a", 0, 0, 0], ["Ni", "16e", 0.6248, 0.6248, 0.6248], ["Rh", "4c", 0.25, 0.25, 0.25]], "relaxed_in": "r²SCAN", "starting_structure": "a calculated one from the Alexandria database"}, "ground_state": {"method": "r²SCAN", "program": "dft", "energy_above_hull_meV_per_atom": 41, "magnetic_order": "ferromagnetic"}, "notes_on_the_results": {"notes": ["The mean plasma frequency is 2.10 eV for the majority spin and 2.14 eV for the minority spin, which add in squares. In these sums the two spins have 0.33 and 0.53 states per eV and atom, with root-mean-square velocities of 2.45 and 1.95 × 10⁵ m/s. With one relaxation time, the current's spin polarisation is 2%, in favour of the minority spin.", "The remaining notes are on the crystal's structure and ground state.", "DFT often gives a metal weak moments that the real one lacks, so this one's may not be real."]}, "run_times": {"this_property": ["r²SCAN single point with band energies, 2 runs (6 atoms, 12×12×12 k-mesh, spin-polarised): 28 s (bands at 45 k-points) and 34 s (bands at 104 k-points) on 4 vCPUs (AMD EPYC).", "r²SCAN single point with band energies (6 atoms, 12×12×12 k-mesh, bands at 320 k-points, spin-polarised): 19 s on 16 vCPUs (AMD EPYC).", "BoltzTraP2, band interpolation and Boltzmann transport, 2 runs (6 atoms, 10 bands): 8 s (45 irreducible k-points) and 9 s (104 irreducible k-points) on 4 vCPUs (AMD EPYC).", "Together these used 10 vCPU-minutes."]}}